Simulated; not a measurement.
{"formula": "Cm2AsSe", "space_group": "R-3m", "property": "electric field gradients and quadrupole couplings", "method": {"name": "r²SCAN+rVV10", "program": "dft", "known_error": "In our tests on 74 crystals, none a known magnet or with a U, 83 quadrupole couplings lay typically 10% from the measured ones, but small ones can be far off, and in four salts with nearly degenerate d orbitals Fe's Mössbauer splittings were mostly 1.6 to 3 times too large."}, "notes": ["The gradients are for atoms at rest. Vzz is the tensor's principal value of largest size. A coupling is the size of eQVzz/h, for the isotope's tabulated quadrupole moment Q (Stone, IAEA, INDC(NDS)-0833, 2021).", "Spin–orbit coupling is left out, which can move the gradients at and beside Cm. In our tests it moved some heavy elements' by next to nothing, and Bi's in Bi₂Se₃ by over half.", "The gradients are those of the magnetic state, whose order, uneven filling of the orbitals or slight distortion can give a site a gradient or an asymmetry that the structure's symmetry forbids. Where it makes a site's atoms differ, the largest is given. An NQR line leaves out the hyperfine field of that order, which would split it.", "The remaining notes are on the crystal's structure and ground state.", "Nearly all the compounds of Cm from which the hull is built are copies of like elements' compounds, so a missing competing phase is likelier than usual."], "caution": "Some of these results are doubtful; see the notes after them.", "values": {"sites": {"Cm": {"Vzz_1e21_V_per_m2": null}, "As": {"Vzz_1e21_V_per_m2": 0.93, "asymmetry": 0.08, "Vzz_axis": "along c", "isotope": "75As", "quadrupole_coupling_size_MHz": 6.96, "highest_NQR_line_MHz": 3.48}, "Se": {"Vzz_1e21_V_per_m2": -1.26, "asymmetry": 0.36}}}, "structure": {"cell": {"a": 4.161, "c": 20.32}, "sites": [["Cm", "6c", 0, 0, 0.2531], ["As", "3a", 0, 0, 0], ["Se", "3b", 0, 0, 0.5]], "relaxed_in": "r²SCAN+rVV10", "starting_structure": "a guess, made by putting other elements into another crystal's structure, with its cell estimated from like compounds, by learned potentials and a fit to DFT's volumes"}, "ground_state": {"method": "r²SCAN+rVV10", "program": "dft", "energy_above_hull_meV_per_atom": 0, "magnetic_order": "antiferromagnetic"}, "notes_on_the_results": {"notes": ["In 10²¹ V/m², Vzz comes out as +2.44 (asymmetry 0.85) at Cm. That isn't given as a value, since the f shell may be partly filled, and this calculation can't be relied on for which of its orbitals are filled.", "By Löwdin's projections, As's p orbital along the axis of Vzz holds 1.29 electrons, and the two across it 1.28 each on average. These counts move charge from anions to cations, so they compare only between sites with like neighbours, and to about 0.03 electron. In our tests an imbalance of under 0.2 electron followed the gradient poorly.", "At Se, a coarser mesh of k-points may change the gradient by up to a quarter, or by 0.04 × 10²¹ V/m² where it is small.", "Where the asymmetry is near 1, Vzz's sign and axis say little.", "The remaining notes are on the crystal's structure and ground state.", "In its magnetic order, a distortion strains the crystal by up to 0.5%, which is averaged out in the structure that is given.", "r²SCAN+rVV10 can choose the wrong magnetic order in a metal."]}, "run_times": {"this_property": ["r²SCAN+rVV10 single point with electric field gradients, 2 runs (8 atoms, spin-polarised): 67 s (972 k-points) and 2.3 min (1,920 k-points) on 16 vCPUs (Intel Xeon).", "r²SCAN+rVV10 single point (8 atoms, 420 k-points, spin-polarised): 24 s on 16 vCPUs (AMD EPYC).", "Together these used 61 vCPU-minutes."]}}